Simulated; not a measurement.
{"formula": "Pd13Zn2", "space_group": "P-1", "property": "relaxed structure and formation energy", "method": {"name": "r²SCAN", "program": "dft", "known_error": "On alloys and other crystals with few anions or none in our tests, it missed measured formation enthalpies by 0.05 eV per atom and volumes by 1.5% on average. Its competing phases and elements may have used any of our builds. Put on one zero, their energies agreed within 0.13 meV per atom in nine of ten, but about one magnetic run in fifty ended in another state."}, "notes": ["A learned potential took the relaxation's first steps, and DFT finished it. No distortion of lower symmetry was looked for, except any that an order of spins or orbitals brings, so the crystal may be unstable against one.", "The hull is built from a list of measured and predicted phases of these elements, in the same method. Most of those were relaxed by a learned potential and then loosely by DFT, which in a few left the potential's cell as it was.", "In our tests the cohesive energies of 22 transition metals missed by 0.4 eV per atom on average, and a compound carries its elements' errors in proportion.", "The states at the Fermi level are averaged over about 0.1 eV.", "A label such as Pd1 counts that element's sites, in the structure's order.", "The formation energy is relative to fcc Pd (ferromagnetic in r²SCAN, unlike the real metal; the moments lower that metal by about 10 meV per Pd atom) and hcp Zn.", "Our list of phases has no other structure of this formula, so none was compared."], "caution": "Some of these results are doubtful; see the notes after them.", "structure": {"cell": {"a": 4.782, "b": 6.739, "c": 7.28, "alpha": 71.12, "beta": 84.17, "gamma": 89.43}, "sites": [["Pd", "1a", 0, 0, 0], ["Pd", "2i", 0.137, 0.2554, 0.2112], ["Pd", "2i", 0.1978, 0.4013, 0.8008], ["Pd", "2i", 0.2654, 0.5306, 0.401], ["Pd", "2i", 0.3333, 0.667, 0.999], ["Pd", "2i", 0.3831, 0.8074, 0.5963], ["Pd", "2i", 0.4706, 0.9305, 0.2023], ["Zn", "2i", 0.0695, 0.1408, 0.6055]], "relaxed_in": "r²SCAN", "before_relaxation": {"source": "a calculated one from the Alexandria database", "space_group": "P-1", "cell": {"a": 4.83, "b": 6.803, "c": 7.349, "alpha": 71.27, "beta": 84.04, "gamma": 89.49}, "sites": [["Pd", "1a", 0, 0, 0], ["Pd", "2i", 0.1366, 0.256, 0.2107], ["Pd", "2i", 0.1982, 0.4016, 0.8011], ["Pd", "2i", 0.2654, 0.5308, 0.4007], ["Pd", "2i", 0.333, 0.6673, 0.9988], ["Pd", "2i", 0.3846, 0.8067, 0.5961], ["Pd", "2i", 0.4703, 0.9308, 0.2019], ["Zn", "2i", 0.0695, 0.1407, 0.6055]]}}, "values": {"formation_energy_eV_per_atom": -0.183, "energy_above_hull_meV_per_atom": 14, "cohesive_energy_eV_per_atom": 3.93, "band_gap_eV": 0.0, "states_at_fermi_level_per_eV_per_atom": 1.15, "unenhanced_sommerfeld_coefficient_mJ_per_K2_per_mol_of_atoms": 2.72, "density_g_per_cm3": 11.39, "volume_Å3_per_atom": 14.72, "magnetic_order": "ferromagnetic", "kind_of_order_is_decided_in_this_method": false, "net_moment_μB_per_formula_unit": 2.42, "dimensions_of_bonding": 3, "is_polar": false, "nearest_neighbours_Å": {"Pd–Zn": 2.68, "Pd–Pd": 2.69}, "neighbours": {"Pd1": "2 Zn at 2.70 Å and 10 Pd at 2.74 to 2.77 Å [cuboctahedron]", "Pd2": "10 Pd at 2.69 to 2.82 Å and 2 Zn at 2.71 Å [cuboctahedron]", "Pd3": "1 Zn at 2.70 Å and 11 Pd at 2.73 to 2.81 Å [cuboctahedron]", "Pd4 and Pd7": "2 Zn at 2.68 to 2.78 Å and 10 Pd at 2.70 to 2.81 Å [cuboctahedron]", "Pd5": "12 Pd at 2.74 to 2.82 Å [cuboctahedron]", "Pd6": "9 Pd at 2.69 to 2.81 Å and 3 Zn (2 at 2.70 and 1 at 2.83 Å) [cuboctahedron]", "Zn": "11 Pd at 2.68 to 2.83 Å and 1 Zn at 2.92 Å [cuboctahedron]"}, "lowest_mixture_of_other_formulas": [{"formula": "Pd8Zn", "space_group": "I4/mmm", "share_of_atoms": 0.9, "formation_energy_eV_per_atom": -0.166, "structure_is_from": "OQMD"}, {"formula": "Pd2Zn", "space_group": "Pnma", "share_of_atoms": 0.1, "formation_energy_eV_per_atom": -0.48, "structure_is_from": "the Materials Project"}], "energy_above_that_mixture_meV_per_atom": 14}, "notes_on_the_results": {"notes": ["The relaxed crystal is itself among the listed phases, one from Alexandria.", "The magnetic order is undecided, since the lowest states are too close to rank with confidence. DFT often gives a metal weak moments that the real one lacks, so this one's may not be real."]}, "run_times": {"relaxation_and_ground_state": ["The learned potential PET-MAD, first guess at the structure, which DFT may not use (15 atoms): 13 s on 4 vCPUs (Intel Xeon).", "r²SCAN single point, 4 runs (15 atoms): from 35 s (48 k-points, spin-polarised) to 74 s (160 k-points, light settings) on 4 vCPUs (Intel Xeon), summing to 3.7 min.", "r²SCAN single point, 9 runs (15 atoms, spin-polarised): from 21 s (160 k-points, light settings) to 92 s (432 k-points) on 16 vCPUs, summing to 4.7 min.", "r²SCAN relaxation (15 atoms, 180 k-points, spin-polarised, 5 steps): 60 s on 16 vCPUs (AMD EPYC).", "r²SCAN single point with band energies, 2 runs (15 atoms, 432 k-points, spin-polarised): 3.0 min (bands at 277 k-points) and 3.0 min (bands at 276 k-points) on 16 vCPUs (Intel Xeon).", "Together these used 3.4 vCPU-hours."]}}